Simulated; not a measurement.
{"formula": "PbPuCl6", "space_group": "R-3", "property": "magnetic ordering temperature, exchange couplings and magnons", "method": {"name": "r²SCAN+U (U = 1 eV on Pu) fit to collinear orders' energies, with a classical Monte Carlo", "program": "The DFT code and UppASD 6.0.2", "known_error": "Our tests had too few crystals with such spins to give its error."}, "notes": ["These values belong to the calculated collinear order, which may well not be the real one, and another order would have others.", "The couplings are from the energies of collinear orders, with the relaxed crystal held. 10 runs were made, in cells of up to 32 atoms. The k-meshes have 12 to 25 points.", "The Curie–Weiss temperature is much rougher than an ordering temperature, and can have the wrong sign where couplings compete.", "With the same couplings, quantum spins S would have mean-field and Curie–Weiss temperatures (S + 1)/S times as large as these classical ones.", "With a U the couplings and magnons may still be too strong. Classical spins order too low, which can hide that in the temperature.", "The remaining notes are on the crystal's structure and ground state.", "r²SCAN+U can choose the wrong magnetic order, or give one to a crystal that really has none."], "caution": "Some of these results are doubtful; see the notes after them.", "structure": {"cell": {"a": 6.652, "c": 19.31}, "sites": [["Pb", "3a", 0, 0, 0], ["Pu", "3b", 0, 0, 0.5], ["Cl", "18f", 0.0196, 0.3249, 0.4195]], "relaxed_in": "r²SCAN+U (U = 1 eV on Pu)", "starting_structure": "a calculated one from the Open Quantum Materials Database"}, "values": {"curie_temperature_K": null}, "ground_state": {"method": "r²SCAN+U", "program": "dft", "energy_above_hull_meV_per_atom": 11, "magnetic_order": "ferromagnetic", "kind_of_order_is_decided_in_this_method": false}, "notes_on_the_results": {"notes": ["The fit is too poor for any of the figures below to be given as a value. Such a misfit comes from couplings of more than two spins, from orbitals that are filled differently in different orders, or from longer couplings than could be fitted.", "They are fitted to E = −Σ J e·e over pairs of unit vectors, so a positive J favours parallel spins. There are 2 couplings, out to 7.5 Å, which take in those of longer bonds. Of the couplings, 1 is too small to tell from none, and taken as none. The fit misses the energies by 0.12 meV per spin, where those energies span 0.64 meV per spin. The spins are Pu 4.0 μB, by the orders' net moments. Spin–orbit coupling is left out, and the functional describes the f moments of Pu badly, so what follows may be far from the truth.", "The chief couplings in meV, each with the first atom's number of such neighbours: Pu–Pu +0.09 (6 at 7.50 Å).", "All of one atom's couplings add up to: Pu +0.51 meV.", "In the model this order is stable against every small turn, so no spiral, canting or other order lies lower.", "In a classical Monte Carlo (UppASD) it orders at 1.4 K, against 2.0 K in mean field. The Curie–Weiss temperature is +2.0 K for these classical spins.", "Magnons, by UppASD's linear spin-wave theory without anisotropy: their band is 0.51 meV wide, and the stiffness D of ħω = Dq² is 1.7 meV Å², the geometric mean of three principal values that run from 0.94 to 5.3. That is an exchange stiffness A of 0.01 pJ/m.", "The remaining notes are on the crystal's structure and ground state.", "The ground state's moments on plutonium are the spins alone, without the orbital moments that spin–orbit coupling brings. The real moments on plutonium, and their order, may be quite different, or they may vanish.", "The magnetic order is undecided, since the lowest states are too close to rank with confidence.", "The gap depends on the order: in r²SCAN+U and on the same k-points, another state, with opposed spins and no net moment, has a gap that is 0.13 eV wider."]}, "run_times": {"this_property": ["r²SCAN+U single point, 6 runs (16 atoms, spin-polarised): from 65 s (25 k-points) to 2.5 min (18 k-points) on 4 vCPUs (Intel Xeon), summing to 11 min.", "r²SCAN+U single point, 4 runs (32 atoms, 12 k-points, spin-polarised): 44 to 92 s each on 16 vCPUs, summing to 4.8 min.", "UppASD, classical Heisenberg Monte Carlo temperature scan with the model's ground state and spin waves (1 spin and 3 couplings per cell, supercells of some thousands of spins): 19 s on 16 vCPUs (AMD EPYC).", "Together these used 2.1 vCPU-hours."]}}